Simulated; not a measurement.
{"formula": "LuRhAl", "space_group": "Pnma", "property": "phonon-limited electrical resistivity", "method": {"name": "Harmonic phonons and their coupling to the electrons by linear response in r²SCAN, without spin–orbit coupling, and then the Boltzmann equation, whose result our own script scales to the converged plasma energy", "program": "dft", "known_error": "In our tests it gave 0.35 to 1.6 times the measured resistivities of 37 compounds, and typically 0.85 times."}, "notes": ["The mesh of phonons stands for a supercell 11 Å wide. The electrons' smearing of 0.4 eV, with which the phonons were calculated, can hide a weak charge-density wave. For the sums over the Fermi surface, the phonons and their coupling were interpolated onto a much denser mesh.", "The resistivity that is given without an axis is the inverse of the conductivity's mean over directions, the mean free path is a mean too, and the plasma energy a root mean square.", "In our tests on 20 superconductors, λ in r²SCAN was typically 1.5 times the value inferred from experiment."], "caution": "Some of these results are doubtful; see the notes after them.", "values": {"resistivity_300K_microohm_cm": 39, "resistivity_by_axis_300K_microohm_cm": {"a": 35, "b": 25, "c": 110}, "resistivity_rise_300K_percent_per_K": 0.35, "resistivity_77K_microohm_cm": 7.2, "resistivity_of_8nm_wire_along_best_of_three_axes_300K_microohm_cm": 34, "current_weighted_mean_free_path_300K_nm": 5.1, "drude_lifetime_300K_fs": 8.5, "electronic_thermal_conductivity_by_wiedemann_franz_300K_W_per_m_K": 19, "plasma_energy_eV": 3.9, "plasma_energy_by_axis_eV": {"a": 3.9, "b": 4.9, "c": 2.2}, "root_mean_square_fermi_speed_1e6_m_per_s": 0.45, "states_of_both_spins_at_fermi_level_per_eV_per_atom": 0.51, "electron_phonon_coupling_lambda": 0.49, "transport_electron_phonon_coupling": 0.5, "phonon_energy_below_which_half_of_the_transport_coupling_lies_meV": 12, "phonon_energy_below_which_half_of_the_resistivity_at_77K_lies_meV": 10}, "structure": {"cell": {"a": 6.692, "b": 4.157, "c": 7.832}, "sites": [["Lu", "4c", 0.0346, 0.25, 0.178], ["Rh", "4c", 0.2636, 0.25, 0.8757], ["Al", "4c", 0.1372, 0.25, 0.5587]], "relaxed_in": "r²SCAN", "starting_structure": "a calculated one from the Open Quantum Materials Database"}, "ground_state": {"method": "r²SCAN", "program": "dft", "energy_above_hull_meV_per_atom": 0, "magnetic_order": "none"}, "notes_on_the_results": {"notes": ["In μΩ cm, the resistivity is 1207 times the transport coupling, λ_tr, over the square of the plasma energy in eV, times 0.97 for how fully 300 K excites the phonons, and times 0.98 for the rest: the current favours the states that scatter least, and the bands change within kT of the Fermi level. The rise with temperature and the value at 77 K are by Ziman's formula, which at 77 K lay 10 to 80% above the full Boltzmann equation in our tests.", "The wire is a square one along b, the best of three directions at right angles, whose walls scatter every electron diffusely. Wires in other directions may differ: in our two tests on cubic metals, they gave up to 7% more in NiAl, and about twice as much in ReO₃.", "The mean free path isn't scaled to the converged plasma energy, and its convergence with the mesh for the Fermi surface wasn't checked. With an eighth of the points on the mesh for the Fermi surface, the resistivity comes out within 1%, and the wire's differs by 1%. The full mesh's density of states is within 3% of the converged one. The phonons' own mesh wasn't refined. At q = (0, 0, 0.5), q = (0, 0.5, 0.5), q = (0.5, 0, 0.5) and q = (0.5, 0.5, 0.5) in the reciprocal axes of the cell that is given, where a distortion would double the primitive cell, the phonons are merely interpolated, so an instability there could be missed.", "The remaining notes are on the crystal's structure and ground state.", "Learned potentials relaxed some other structures of this formula and put them higher, and DFT didn't calculate them, so one may still be lower."]}, "run_times": {"this_property": ["r²SCAN single point (12 atoms, 54 k-points): 10 s on 4 vCPUs (Intel Xeon).", "r²SCAN single point (12 atoms, 420 k-points): 8 s on 16 vCPUs (AMD EPYC).", "r²SCAN relaxation (12 atoms, 200 k-points, 5 steps): 8 s on 16 vCPUs (AMD EPYC).", "r²SCAN DFPT electron–phonon coupling with its ground state, Boltzmann resistivity and Eliashberg equations (12 atoms, 216 k-points, 8-point q-mesh, 4,096-point fine k- and q-mesh): 1.8 h on 60 vCPUs (Intel Xeon).", "Together these used 110 vCPU-hours."]}}